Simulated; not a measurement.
{"formula": "Y6PtSb2", "space_group": "P-62m", "property": "plasma frequency and Fermi velocity", "method": {"name": "r²SCAN+rVV10", "program": "The DFT code and BoltzTraP2 26.3.1", "known_error": "In our tests on 28 metals, its plasma frequencies missed the measured ones by 13% in the median and were mostly too high, most of all in the magnets Fe and FeSn, at 1.7 and 2.6 times the measured."}, "notes": ["BoltzTraP2 interpolated the bands from 90 irreducible k-points. The sums over the Fermi surface are at 300 K, without spin–orbit coupling. The plasma frequency is Drude's, unscreened. All electrons are taken to have one mean free path λ, which isn't calculated. Correlations that make electrons heavier are left out.", "These are the figures of the magnetic order that is given, and can change much with that order.", "The remaining notes are on the crystal's structure and ground state.", "r²SCAN+rVV10 can give a metal moments that are too large, or that the real one lacks, and can choose the wrong order."], "values": {"plasma_frequency_eV": 2.18, "rms_fermi_velocity_1e5_m_per_s": 2.93, "resistivity_times_mean_free_path_1e-16_ohm_m2": 32.9, "lowest_plasma_frequency_eV": 1.32, "highest_plasma_frequency_eV": 3.29, "resistivity_times_mean_free_path_along_best_axis_1e-16_ohm_m2": 15.6, "resistivity_times_mean_free_path_along_worst_axis_1e-16_ohm_m2": 74.0, "spin_polarisation_of_current_percent": 63}, "structure": {"cell": {"a": 8.286, "c": 4.128}, "sites": [["Y", "3f", 0.4034, 0, 0], ["Y", "3g", 0.7568, 0, 0.5], ["Pt", "1a", 0, 0, 0], ["Sb", "2d", "1/3", "2/3", 0.5]], "relaxed_in": "r²SCAN+rVV10", "starting_structure": "a calculated one from the Alexandria database"}, "ground_state": {"method": "r²SCAN+rVV10", "program": "dft", "energy_above_hull_meV_per_atom": 12, "magnetic_order": "ferromagnetic"}, "notes_on_the_results": {"notes": ["The plasma frequency is 1.32 eV in the ab plane and 3.29 along c, with a root mean square of 2.18.", "The resistivity times λ is 74.0 × 10⁻¹⁶ Ω m² in the ab plane and 15.6 along c, with a harmonic mean of 32.9.", "The mean plasma frequency is 1.97 eV for the majority spin and 0.94 eV for the minority spin, which add in squares. In these sums the two spins have 0.37 and 0.21 states per eV and atom, with root-mean-square velocities of 3.30 and 2.11 × 10⁵ m/s. With one relaxation time, the current's spin polarisation is 63%, in favour of the majority spin."]}, "run_times": {"this_property": ["r²SCAN+rVV10 single point with band energies, 3 runs (9 atoms, 432 k-points, spin-polarised): from 22 s (bands at 42 k-points) to 51 s (bands at 320 k-points) on 16 vCPUs (AMD EPYC), summing to 1.8 min.", "BoltzTraP2, band interpolation and Boltzmann transport, 2 runs (9 atoms, 14 bands): 3 s (42 irreducible k-points) and 4 s (90 irreducible k-points) on 4 vCPUs (AMD EPYC).", "Together these used 29 vCPU-minutes."]}}